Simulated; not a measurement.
{"material": "ScAs on 6H-SiC(000-1)", "family": "contacts to silicon carbide", "design": {"semiconductor": "6H-SiC", "face": "(000-1)", "contact": "ScAs"}, "name": "ScAs on 6H-SiC(000-1)", "semiconductor": "6H-SiC", "semiconductor_face": "(000-1)", "contact": "ScAs", "contact_structure": "rock salt", "contact_space_group": "Fm-3m", "spin": "none, so any magnetic order is left out", "terminating_element": null, "segregated_element": null, "method": "Periodic cells of alternating semiconductor and contact, each with two interfaces and its own orientation of the contact, which takes the strain. The learned potential PET-MAD chose each cell's endings and arrangement. Our DFT code then relaxed all but the semiconductor's middle in r²SCAN (PAW, 480 eV). A barrier joins r²SCAN's Fermi level to the bulk's HSE06 band edges through the electrostatic potential in that middle, with spin–orbit coupling in the valence edge. It is the named face's, and the interface energy is the mean of that face's and the opposite one's. The interface energy is against the bulk semiconductor and the strained contact, whose strain energy is the learned potential's, at the chemical potentials given, which are in the middle of any range that is left free, and against the pure element for any added atoms. That with no reservoir has each cell at the potentials that favour it least, of those that the two crystals allow. A relaxation has settled once its forces are under 0.12 eV/Å and the next step promises under 0.03 eV, or once they are under 0.35 eV/Å and two steps have gained under 0.03 eV.", "check_against_measurements": {"summary": "This method failed its comparison with measurements on such contacts. Against 8 published barriers of cleanly laid or reacted contacts on bare 6H-SiC, it was 0.39 eV off (root mean square), and 0.18 eV too high on average. Seven more, on oxygen-covered 3C-SiC, were 0.71 eV too low. Over all 15, the difference between two contacts was 0.51 eV off, which is worse than the 0.41 eV of predicting none, and had the right sign in only 12 of 23 pairs that differ by 0.2 eV or more. Most compounds, and interface energies, are unchecked. The calculated gaps are 0.11 to 0.14 eV under the measured ones in Hara's thesis (Kyoto University). So these values are this method's, and aren't known to be a real contact's.", "properties": {}}, "notes": ["on this polar face the barrier is rough, as the potential's slope in the semiconductor's middle is followed in a straight line to the face", "arsenic's chemical potential is against its layers as r²SCAN relaxed them, which lie much further apart than in grey arsenic", "every interface is clean and at 0 K; the search lets the outer 3 to 4 Å of each crystal mix, which for a reactive metal can take up most or all of the contact, as that may be only 11 Å thick", "the search is short and can miss the lowest arrangement, and the barriers have no image lowering or band bending", "the k-mesh is shifted to leave out the zone's centre, so states at a band's very edge aren't sampled; a negative barrier means that the Fermi level lies in the band, and its size is rough", "VASP supplied the band edges' small steps from the k-mesh to the true extrema, and the spin–orbit shift", "the search could add or remove outer atoms, so the element that meets the contact needn't be the one that usually ends this face"], "electron_barrier_eV": 1.91, "hole_barrier_eV": 1.0, "hse06_band_gap_eV": 2.91, "interface_energy_J_per_m2": 2.09, "interface_energy_with_no_reservoir_J_per_m2": 2.44, "values_are": "means over the cells", "cells_without_a_result": 0, "barrier_standard_error_eV": 0.23, "barrier_standard_error_is": "from these cells' scatter", "chemical_potentials_against_the_elements_eV": {"Si": -0.36, "C": -0.36, "Sc": -1.61, "As": -1.61}, "cells": [{"contact_face": "(100)", "contact_strains_percent": [1.1, -2.7], "area_angstrom2": 73.8, "formula": "C81As24Sc25Si82", "electron_barrier_eV": 2.09, "hole_barrier_eV": 0.82, "interface_energy_J_per_m2": 2.29, "rough_electron_barrier_at_the_opposite_face_eV": 1.16, "k_mesh": [6, 2, 1], "largest_force_eV_per_angstrom": 0.109, "relaxation_settled": true, "thickest_mixed_layer_angstrom": 0.0, "contact_atoms": 49, "contact_atoms_over_3.6_angstrom_from_the_semiconductors": 29, "structure_from_the_learned_potential": {"lattice_angstrom": [[4.615, 2.664, 0.0], [-9.23, 10.658, 0.0], [3.324, -4.139, 36.542]], "species": ["As", "As", "As", "As", "As", "Sc", "Sc", "Sc", "Sc", "Sc", "Sc", "Sc", "Sc", "Sc", "Sc", "As", "As", "As", "As", "Si", "Si", "Si", "Si", "Si", "Si", "Si", "Si", "Si", "Si", "C", "C", "C", "C", "C", "C", "C", "C", "C", "Si", "Si", "Si", "Si", "Si", "Si", "Si", "Si", "Si", "C", "C", "C", "C", "C", "C", "C", "C", "C", "Si", "Si", "Si", "Si", "Si", "Si", "Si", "Si", "Si", "C", "C", "C", "C", "C", "C", "C", "C", "C", "Si", "Si", "Si", "Si", "Si", "Si", "Si", "Si", "Si", "C", "C", "C", "C", "C", "C", "C", "C", "C", "Si", "Si", "Si", "Si", "Si", "Si", "Si", "Si", "Si", "C", "C", "C", "C", "C", "C", "C", "C", "C", "Si", "Si", "Si", "Si", "Si", "Si", "Si", "Si", "Si", "C", "C", "C", "C", "C", "C", "C", "C", "C", "Si", "Si", "Si", "Si", "Si", "Si", "Si", "Si", "Si", "C", "C", "C", "C", "C", "C", "C", "C", "C", "Si", "Si", "Si", "Si", "Si", "Si", "Si", "Si", "Si", "C", "C", "C", "C", "C", "C", "C", "C", "C", "Si", "Si", "Si", "Si", "Si", "Si", "Si", "Si", "Si", "C", "C", "C", "C", "C", "C", "C", "C", "C", "As", "As", "As", "As", "Sc", "Sc", "Sc", "Sc", "Sc", "As", "Sc", "Sc", "Sc", "Sc", "As", "As", "As", "As", "As", "Sc", "Sc", "Sc", "Sc", "Sc", "Sc", "As", "As", "As", "As", "As"], "cartesian_positions_angstrom": [[-3.063, 7.124, -15.802], [-0.282, 2.304, -15.732], [-5.838, 11.93, -15.753], [-6.732, 8.173, -15.758], [0.627, 6.087, -15.741], [-1.659, 4.722, -15.746], [-4.441, 9.538, -15.763], [-8.114, 10.543, -15.711], [1.991, 3.696, -15.658], [-0.76, 8.455, -15.688], [-3.069, 7.114, -13.185], [-0.284, 2.303, -13.12], [-5.841, 11.928, -13.132], [0.649, 6.14, -13.118], [-6.674, 8.163, -13.126], [-4.398, 9.565, -12.794], [-1.611, 4.739, -12.79], [-8.083, 10.473, -12.766], [1.948, 3.76, -12.753], [-0.776, 8.441, -12.546], [-1.53, 4.488, -10.415], [-4.572, 9.76, -10.417], [-7.731, 9.838, -10.396], [1.576, 4.376, -10.39], [-3.088, 7.102, -10.411], [-0.015, 1.776, -10.403], [3.068, 1.767, -10.408], [-1.503, 9.681, -10.401], [-0.063, 7.184, -10.4], [1.529, 6.216, -9.904], [-6.161, 8.879, -9.907], [-4.596, 11.529, -9.783], [-0.008, 3.583, -9.783], [-1.541, 6.228, -9.744], [-3.07, 8.881, -9.746], [3.085, 3.536, -9.716], [1.527, 0.906, -9.718], [-4.6, 6.229, -9.664], [1.534, 6.22, -7.906], [-6.154, 8.88, -7.908], [-4.608, 11.543, -7.876], [-0.001, 3.563, -7.875], [-1.536, 6.223, -7.86], [-3.071, 8.883, -7.861], [3.075, 3.548, -7.85], [1.533, 0.891, -7.852], [-4.614, 6.219, -7.818], [-6.148, 10.649, -7.271], [-1.544, 2.675, -7.27], [-3.066, 10.664, -7.262], [0.009, 5.338, -7.26], [-4.62, 8.008, -7.253], [-3.068, 5.319, -7.251], [-4.617, 13.313, -7.242], [1.528, 2.669, -7.242], [-1.544, 7.992, -7.23], [-6.15, 10.654, -5.357], [-4.618, 8.001, -5.349], [-3.071, 10.662, -5.354], [-3.071, 5.324, -5.348], [-1.54, 7.994, -5.34], [-1.541, 2.671, -5.356], [0.005, 5.331, -5.353], [0.001, -0.002, -5.347], [1.537, 2.666, -5.347], [1.542, 0.886, -4.725], [-6.154, 8.883, -4.721], [-4.614, 11.543, -4.725], [-4.612, 6.219, -4.725], [-3.078, 8.886, -4.722], [1.538, 6.216, -4.72], [-1.535, 6.215, -4.722], [3.077, 3.556, -4.726], [-0.001, 3.554, -4.726], [1.538, 0.888, -2.831], [-6.153, 8.882, -2.831], [-4.615, 11.546, -2.831], [-4.615, 6.217, -2.831], [-3.077, 8.882, -2.831], [1.538, 6.217, -2.831], [-1.538, 6.217, -2.831], [3.077, 3.553, -2.831], [0.0, 3.553, -2.831], [0.0, 1.776, -2.204], [-7.692, 9.77, -2.204], [-6.153, 12.434, -2.204], [-1.538, 9.77, -2.204], [-4.615, 9.77, -2.204], [0.0, 7.105, -2.204], [-3.077, 7.105, -2.204], [1.538, 4.441, -2.204], [-1.538, 4.441, -2.204], [0.0, 1.776, -0.317], [-7.692, 9.77, -0.317], [-6.153, 12.434, -0.317], [-1.538, 9.77, -0.317], [-4.615, 9.77, -0.317], [0.0, 7.105, -0.317], [-3.077, 7.105, -0.317], [1.538, 4.441, -0.317], [-1.538, 4.441, -0.317], [-6.153, 10.658, 0.307], [-4.615, 7.993, 0.307], [-3.077, 10.658, 0.307], [-3.077, 5.329, 0.307], [-1.538, 7.993, 0.307], [-1.538, 2.664, 0.307], [0.0, 5.329, 0.307], [0.0, 0.0, 0.307], [1.538, 2.664, 0.307], [-6.153, 10.658, 2.2], [-4.615, 7.993, 2.2], [-3.077, 10.658, 2.2], [-3.077, 5.329, 2.2], [-1.538, 7.993, 2.2], [-1.538, 2.664, 2.2], [0.0, 5.329, 2.2], [0.0, 0.0, 2.2], [1.538, 2.664, 2.2], [0.0, 1.776, 2.831], [-7.692, 9.77, 2.831], [-6.153, 12.434, 2.831], [-1.538, 9.77, 2.831], [-4.615, 9.77, 2.831], [0.0, 7.105, 2.831], [-3.077, 7.105, 2.831], [1.538, 4.441, 2.831], [-1.538, 4.441, 2.831], [0.001, 1.775, 4.722], [-7.691, 9.763, 4.728], [-6.151, 12.429, 4.725], [-1.542, 9.769, 4.728], [-4.617, 9.766, 4.734], [0.0, 7.104, 4.722], [-3.078, 7.107, 4.725], [1.538, 4.44, 4.722], [-1.538, 4.437, 4.722], [1.537, 0.885, 5.343], [-6.156, 8.877, 5.355], [-4.615, 11.545, 5.357], [-4.616, 6.214, 5.344], [-3.076, 8.878, 5.358], [1.538, 6.217, 5.346], [-1.538, 6.214, 5.34], [3.076, 3.551, 5.339], [0.002, 3.55, 5.346], [3.076, 3.56, 7.229], [-1.529, 6.207, 7.229], [-7.683, 11.541, 7.237], [-4.613, 6.221, 7.237], [1.534, 6.215, 7.244], [-0.001, 3.545, 7.244], [-6.167, 8.871, 7.265], [-3.082, 8.88, 7.268], [-4.616, 11.537, 7.267], [-0.002, 5.32, 7.848], [-0.008, 0.019, 7.857], [-1.524, 7.97, 7.857], [-1.544, 2.661, 7.848], [-6.162, 10.652, 7.862], [-4.622, 7.983, 7.861], [-3.073, 5.339, 7.853], [1.552, 2.656, 7.852], [-3.084, 10.65, 7.881], [-4.619, 13.312, 9.754], [-1.547, 7.988, 9.754], [1.519, 2.672, 9.749], [-3.077, 5.302, 9.75], [0.045, 5.288, 9.764], [-1.547, 2.716, 9.764], [-6.117, 10.63, 9.787], [-4.618, 8.031, 9.787], [-3.084, 10.648, 9.844], [-3.091, 3.569, 10.338], [-4.639, 11.586, 10.361], [0.012, 3.524, 10.338], [-7.684, 11.538, 10.355], [-3.051, 8.833, 10.363], [-4.615, 6.22, 10.354], [-6.154, 8.876, 10.391], [3.048, 3.585, 10.402], [-1.521, 6.168, 10.402], [-4.808, 6.372, 12.384], [-7.646, 11.286, 12.386], [2.671, 4.108, 12.391], [-1.251, 5.576, 12.391], [-5.191, 12.354, 12.503], [-2.657, 7.967, 12.507], [-3.367, 3.912, 12.518], [0.174, 3.104, 12.519], [-6.233, 8.826, 12.619], [-3.938, 10.154, 12.916], [-1.152, 5.444, 15.263], [2.607, 4.267, 15.278], [-7.59, 11.268, 15.309], [-4.799, 6.432, 15.315], [0.247, 3.025, 15.259], [-3.405, 4.018, 15.264], [-2.507, 7.792, 15.311], [-5.268, 12.576, 15.312], [-6.2, 8.846, 15.391], [-3.89, 10.184, 15.503], [-6.194, 8.84, 18.08], [-2.5, 7.773, 18.04], [0.262, 2.994, 17.998], [-5.281, 12.596, 18.04], [-3.415, 4.036, 18.007], [-4.802, 6.432, 18.077], [-1.116, 5.382, 18.046], [-7.584, 11.256, 18.07], [-3.892, 10.182, 18.19], [2.572, 4.323, 18.061]]}, "structure_relaxed_in_r2scan": {"lattice_angstrom": [[4.615, 2.664, 0.0], [-9.23, 10.658, 0.0], [3.333, -4.134, 36.506]], "species": ["As", "As", "As", "As", "As", "Sc", "Sc", "Sc", "Sc", "Sc", "Sc", "Sc", "Sc", "Sc", "Sc", "As", "As", "As", "As", "Si", "Si", "Si", "Si", "Si", "Si", "Si", "Si", "Si", "Si", "C", "C", "C", "C", "C", "C", "C", "C", "C", "Si", "Si", "Si", "Si", "Si", "Si", "Si", "Si", "Si", "C", "C", "C", "C", "C", "C", "C", "C", "C", "Si", "Si", "Si", "Si", "Si", "Si", "Si", "Si", "Si", "C", "C", "C", "C", "C", "C", "C", "C", "C", "Si", "Si", "Si", "Si", "Si", "Si", "Si", "Si", "Si", "C", "C", "C", "C", "C", "C", "C", "C", "C", "Si", "Si", "Si", "Si", "Si", "Si", "Si", "Si", "Si", "C", "C", "C", "C", "C", "C", "C", "C", "C", "Si", "Si", "Si", "Si", "Si", "Si", "Si", "Si", "Si", "C", "C", "C", "C", "C", "C", "C", "C", "C", "Si", "Si", "Si", "Si", "Si", "Si", "Si", "Si", "Si", "C", "C", "C", "C", "C", "C", "C", "C", "C", "Si", "Si", "Si", "Si", "Si", "Si", "Si", "Si", "Si", "C", "C", "C", "C", "C", "C", "C", "C", "C", "Si", "Si", "Si", "Si", "Si", "Si", "Si", "Si", "Si", "C", "C", "C", "C", "C", "C", "C", "C", "C", "As", "As", "As", "As", "Sc", "Sc", "Sc", "Sc", "Sc", "As", "Sc", "Sc", "Sc", "Sc", "As", "As", "As", "As", "As", "Sc", "Sc", "Sc", "Sc", "Sc", "Sc", "As", "As", "As", "As", "As"], "cartesian_positions_angstrom": [[-3.072, 7.116, -15.782], [-0.289, 2.311, -15.726], [-5.838, 11.921, -15.748], [-6.741, 8.176, -15.734], [0.626, 6.074, -15.721], [-1.68, 4.733, -15.737], [-4.441, 9.518, -15.759], [-8.128, 10.56, -15.704], [2.004, 3.673, -15.67], [-0.764, 8.444, -15.661], [-3.099, 7.102, -13.165], [-0.26, 2.289, -13.105], [-5.844, 11.956, -13.117], [0.659, 6.128, -13.089], [-6.676, 8.173, -13.102], [-4.401, 9.573, -12.798], [-1.606, 4.734, -12.795], [-8.083, 10.496, -12.793], [1.971, 3.745, -12.786], [-0.808, 8.423, -12.598], [-1.518, 4.487, -10.385], [-4.566, 9.766, -10.387], [-7.727, 9.833, -10.37], [1.575, 4.379, -10.366], [-3.082, 7.104, -10.442], [-0.017, 1.773, -10.437], [3.066, 1.764, -10.441], [-1.507, 9.69, -10.4], [-0.056, 7.175, -10.399], [1.537, 6.219, -9.886], [-6.153, 8.881, -9.886], [-4.596, 11.535, -9.775], [-0.001, 3.576, -9.774], [-1.536, 6.231, -9.743], [-3.065, 8.879, -9.744], [3.083, 3.531, -9.727], [1.523, 0.906, -9.728], [-4.6, 6.228, -9.681], [1.532, 6.217, -7.895], [-6.157, 8.878, -7.896], [-4.607, 11.545, -7.876], [0.002, 3.561, -7.874], [-1.535, 6.224, -7.864], [-3.07, 8.882, -7.865], [3.078, 3.543, -7.864], [1.53, 0.895, -7.865], [-4.613, 6.22, -7.834], [-6.15, 10.653, -7.267], [-1.542, 2.67, -7.268], [-3.068, 10.661, -7.251], [0.006, 5.336, -7.251], [-4.619, 8.005, -7.251], [-3.07, 5.321, -7.251], [-4.616, 13.315, -7.241], [1.531, 2.668, -7.241], [-1.541, 7.993, -7.23], [-6.152, 10.655, -5.358], [-4.619, 8.001, -5.35], [-3.072, 10.661, -5.352], [-3.073, 5.323, -5.35], [-1.541, 7.992, -5.343], [-1.541, 2.668, -5.358], [0.004, 5.332, -5.352], [-0.001, -0.004, -5.35], [1.534, 2.666, -5.35], [1.539, 0.887, -4.726], [-6.154, 8.884, -4.721], [-4.615, 11.543, -4.725], [-4.612, 6.219, -4.727], [-3.078, 8.884, -4.722], [1.539, 6.216, -4.721], [-1.537, 6.216, -4.722], [3.076, 3.555, -4.726], [-0.003, 3.554, -4.725], [1.538, 0.888, -2.831], [-6.153, 8.882, -2.831], [-4.615, 11.546, -2.831], [-4.615, 6.217, -2.831], [-3.077, 8.882, -2.831], [1.538, 6.217, -2.831], [-1.538, 6.217, -2.831], [3.077, 3.553, -2.831], [0.0, 3.553, -2.831], [0.0, 1.776, -2.204], [-7.692, 9.77, -2.204], [-6.153, 12.434, -2.204], [-1.538, 9.77, -2.204], [-4.615, 9.77, -2.204], [0.0, 7.105, -2.204], [-3.077, 7.105, -2.204], [1.538, 4.441, -2.204], [-1.538, 4.441, -2.204], [0.0, 1.776, -0.317], [-7.692, 9.77, -0.317], [-6.153, 12.434, -0.317], [-1.538, 9.77, -0.317], [-4.615, 9.77, -0.317], [0.0, 7.105, -0.317], [-3.077, 7.105, -0.317], [1.538, 4.441, -0.317], [-1.538, 4.441, -0.317], [-6.153, 10.658, 0.307], [-4.615, 7.993, 0.307], [-3.077, 10.658, 0.307], [-3.077, 5.329, 0.307], [-1.538, 7.993, 0.307], [-1.538, 2.664, 0.307], [0.0, 5.329, 0.307], [0.0, 0.0, 0.307], [1.538, 2.664, 0.307], [-6.153, 10.658, 2.2], [-4.615, 7.993, 2.2], [-3.077, 10.658, 2.2], [-3.077, 5.329, 2.2], [-1.538, 7.993, 2.2], [-1.538, 2.664, 2.2], [0.0, 5.329, 2.2], [0.0, 0.0, 2.2], [1.538, 2.664, 2.2], [0.0, 1.776, 2.831], [-7.692, 9.77, 2.831], [-6.153, 12.434, 2.831], [-1.538, 9.77, 2.831], [-4.615, 9.77, 2.831], [0.0, 7.105, 2.831], [-3.077, 7.105, 2.831], [1.538, 4.441, 2.831], [-1.538, 4.441, 2.831], [0.001, 1.775, 4.721], [-7.691, 9.767, 4.725], [-6.152, 12.433, 4.724], [-1.54, 9.771, 4.725], [-4.615, 9.769, 4.73], [-0.0, 7.106, 4.721], [-3.077, 7.107, 4.724], [1.538, 4.442, 4.721], [-1.537, 4.44, 4.722], [1.538, 0.886, 5.344], [-6.154, 8.881, 5.349], [-4.615, 11.548, 5.352], [-4.617, 6.217, 5.345], [-3.074, 8.88, 5.353], [1.539, 6.22, 5.343], [-1.538, 6.217, 5.34], [3.076, 3.553, 5.34], [0.003, 3.551, 5.343], [3.076, 3.562, 7.228], [-1.53, 6.211, 7.228], [-7.683, 11.546, 7.236], [-4.61, 6.224, 7.238], [1.536, 6.218, 7.237], [-0.001, 3.549, 7.237], [-6.161, 8.876, 7.251], [-3.08, 8.884, 7.254], [-4.615, 11.542, 7.253], [-0.001, 5.325, 7.848], [-0.007, 0.019, 7.859], [-1.526, 7.977, 7.861], [-1.542, 2.664, 7.847], [-6.156, 10.657, 7.857], [-4.616, 7.991, 7.858], [-3.072, 5.342, 7.852], [1.552, 2.661, 7.851], [-3.082, 10.655, 7.876], [-4.615, 13.319, 9.754], [-1.54, 7.995, 9.757], [1.519, 2.678, 9.747], [-3.075, 5.303, 9.748], [0.044, 5.298, 9.754], [-1.543, 2.717, 9.754], [-6.124, 10.63, 9.77], [-4.625, 8.032, 9.771], [-3.071, 10.662, 9.815], [-3.086, 3.569, 10.344], [-4.63, 11.574, 10.356], [0.01, 3.536, 10.342], [-7.68, 11.541, 10.34], [-3.06, 8.856, 10.358], [-4.612, 6.23, 10.338], [-6.149, 8.883, 10.381], [3.049, 3.59, 10.397], [-1.52, 6.173, 10.402], [-4.828, 6.382, 12.378], [-7.648, 11.263, 12.38], [2.63, 4.139, 12.386], [-1.247, 5.523, 12.387], [-5.241, 12.414, 12.492], [-2.627, 7.89, 12.496], [-3.399, 3.93, 12.517], [0.179, 3.063, 12.51], [-6.229, 8.826, 12.606], [-3.933, 10.154, 12.767], [-1.135, 5.414, 15.287], [2.593, 4.284, 15.318], [-7.588, 11.257, 15.333], [-4.802, 6.429, 15.346], [0.254, 3.008, 15.256], [-3.411, 4.029, 15.264], [-2.505, 7.782, 15.288], [-5.27, 12.575, 15.292], [-6.2, 8.842, 15.359], [-3.891, 10.176, 15.428], [-6.192, 8.84, 18.068], [-2.505, 7.781, 18.025], [0.26, 2.995, 18.008], [-5.274, 12.588, 18.043], [-3.408, 4.03, 18.032], [-4.804, 6.436, 18.054], [-1.115, 5.387, 18.03], [-7.578, 11.25, 18.05], [-3.892, 10.182, 18.123], [2.574, 4.316, 18.048]]}}, {"contact_face": "(111)", "contact_strains_percent": [5.1, 5.1], "area_angstrom2": 57.4, "formula": "C63As20Sc20Si63", "electron_barrier_eV": 2.21, "hole_barrier_eV": 0.7, "interface_energy_J_per_m2": 1.96, "rough_electron_barrier_at_the_opposite_face_eV": 0.55, "k_mesh": [4, 4, 1], "largest_force_eV_per_angstrom": 0.066, "relaxation_settled": true, "thickest_mixed_layer_angstrom": 0.0, "contact_atoms": 40, "contact_atoms_over_3.6_angstrom_from_the_semiconductors": 29, "structure_from_the_learned_potential": {"lattice_angstrom": [[6.153, 5.329, 0.0], [-7.692, 2.664, 0.0], [3.061, -1.788, 38.425]], "species": ["As", "As", "As", "As", "Sc", "Sc", "Sc", "Sc", "As", "As", "As", "As", "Si", "Si", "Si", "Si", "Si", "Si", "Si", "C", "C", "C", "C", "C", "C", "C", "Si", "Si", "Si", "Si", "Si", "Si", "Si", "C", "C", "C", "C", "C", "C", "C", "Si", "Si", "Si", "Si", "Si", "Si", "Si", "C", "C", "C", "C", "C", "C", "C", "Si", "Si", "Si", "Si", "Si", "Si", "Si", "C", "C", "C", "C", "C", "C", "C", "Si", "Si", "Si", "Si", "Si", "Si", "Si", "C", "C", "C", "C", "C", "C", "C", "Si", "Si", "Si", "Si", "Si", "Si", "Si", "C", "C", "C", "C", "C", "C", "C", "Si", "Si", "Si", "Si", "Si", "Si", "Si", "C", "C", "C", "C", "C", "C", "C", "Si", "Si", "Si", "Si", "Si", "Si", "Si", "C", "C", "C", "C", "C", "C", "C", "Si", "Si", "Si", "Si", "Si", "Si", "Si", "C", "C", "C", "C", "C", "C", "C", "Sc", "Sc", "Sc", "Sc", "As", "As", "As", "As", "Sc", "Sc", "Sc", "Sc", "As", "As", "As", "As", "Sc", "Sc", "Sc", "Sc", "As", "As", "As", "As", "Sc", "Sc", "Sc", "Sc"], "cartesian_positions_angstrom": [[-3.892, 4.885, -15.518], [3.104, 6.266, -15.518], [-0.738, 7.509, -15.519], [0.004, 3.556, -15.487], [-4.612, 2.667, -14.022], [-1.644, 5.25, -14.003], [-0.639, 1.281, -14.001], [2.294, 4.135, -14.002], [4.615, 4.443, -12.708], [0.553, 5.841, -12.441], [-2.255, 2.885, -12.44], [1.705, 1.933, -12.44], [-1.602, 4.361, -10.451], [1.5, 4.538, -10.448], [4.615, 4.444, -10.429], [0.1, 1.763, -10.449], [0.05, 7.01, -10.363], [-4.726, 4.449, -10.36], [-3.017, 1.87, -10.359], [-0.0, 3.556, -9.84], [-1.545, 6.172, -9.819], [-1.495, 0.908, -9.817], [3.039, 3.584, -9.819], [-6.166, 3.466, -9.707], [1.62, 6.254, -9.707], [-3.149, 3.61, -9.708], [0.0, 3.555, -7.904], [-1.543, 6.2, -7.887], [-1.52, 0.894, -7.886], [3.063, 3.568, -7.887], [-6.158, 3.52, -7.831], [1.57, 6.232, -7.831], [-3.103, 3.575, -7.831], [-1.54, 2.675, -7.274], [1.532, 2.659, -7.274], [0.009, 5.328, -7.274], [-1.547, 7.976, -7.251], [3.098, 5.333, -7.251], [-3.089, 5.348, -7.252], [-4.614, 2.666, -7.208], [-4.614, 2.665, -5.326], [-3.078, 5.337, -5.348], [-1.535, 2.667, -5.357], [0.001, 5.326, -5.357], [-0.004, -0.005, -5.347], [1.537, 2.667, -5.357], [3.085, 5.329, -5.347], [-6.158, 3.554, -4.723], [3.075, 3.553, -4.724], [-3.072, 3.557, -4.723], [-1.536, 6.215, -4.724], [-1.536, 0.891, -4.724], [0.001, 3.553, -4.729], [1.54, 6.212, -4.723], [-6.153, 3.553, -2.831], [3.077, 3.553, -2.831], [-3.077, 3.553, -2.831], [-1.538, 6.217, -2.831], [-1.538, 0.888, -2.831], [0.0, 3.553, -2.831], [1.538, 6.217, -2.831], [0.0, 1.776, -2.204], [1.538, 4.441, -2.204], [-4.615, 4.441, -2.204], [4.615, 4.441, -2.204], [-3.077, 1.776, -2.204], [-1.538, 4.441, -2.204], [0.0, 7.105, -2.204], [0.0, 1.776, -0.317], [1.538, 4.441, -0.317], [-4.615, 4.441, -0.317], [4.615, 4.441, -0.317], [-3.077, 1.776, -0.317], [-1.538, 4.441, -0.317], [0.0, 7.105, -0.317], [-4.615, 2.664, 0.307], [-3.077, 5.329, 0.307], [-1.538, 2.664, 0.307], [0.0, 5.329, 0.307], [0.0, 0.0, 0.307], [1.538, 2.664, 0.307], [3.077, 5.329, 0.307], [-4.615, 2.664, 2.2], [-3.077, 5.329, 2.2], [-1.538, 2.664, 2.2], [0.0, 5.329, 2.2], [0.0, 0.0, 2.2], [1.538, 2.664, 2.2], [3.077, 5.329, 2.2], [0.0, 1.776, 2.831], [1.538, 4.441, 2.831], [-4.615, 4.441, 2.831], [4.615, 4.441, 2.831], [-3.077, 1.776, 2.831], [-1.538, 4.441, 2.831], [0.0, 7.105, 2.831], [-0.001, 1.772, 4.723], [1.54, 4.437, 4.723], [-4.615, 4.439, 4.732], [4.614, 4.44, 4.723], [-3.074, 1.774, 4.723], [-1.54, 4.438, 4.723], [0.001, 7.105, 4.723], [-6.159, 3.549, 5.352], [3.078, 3.555, 5.353], [-3.073, 3.546, 5.352], [-1.538, 6.218, 5.341], [-1.538, 0.886, 5.354], [-0.002, 3.548, 5.341], [1.541, 6.214, 5.341], [1.545, 6.222, 7.232], [-1.55, 6.215, 7.233], [0.004, 3.538, 7.232], [-1.538, 0.885, 7.255], [-3.073, 3.538, 7.253], [3.084, 3.558, 7.253], [-6.166, 3.551, 7.253], [-0.0, 5.324, 7.817], [-4.626, 2.66, 7.839], [-3.072, 5.316, 7.839], [1.542, 2.669, 7.84], [3.078, 5.346, 7.88], [6.134, 5.315, 7.881], [-1.521, 2.649, 7.88], [0.002, 5.325, 9.691], [-4.683, 2.678, 9.753], [-3.058, 5.261, 9.755], [1.587, 2.709, 9.756], [-1.497, 2.682, 9.811], [3.04, 5.353, 9.811], [-1.545, 7.94, 9.813], [3.124, 3.559, 10.333], [-6.187, 3.583, 10.334], [-3.093, 3.504, 10.333], [-1.541, 6.149, 10.426], [1.489, 6.249, 10.427], [0.057, 3.576, 10.428], [-1.538, 0.886, 10.578], [-3.185, 2.219, 12.076], [0.429, 1.637, 12.075], [4.248, 4.106, 12.105], [-0.01, 5.323, 12.248], [-4.619, 4.434, 13.552], [-1.41, 7.208, 13.754], [-0.939, 3.166, 13.756], [2.328, 5.593, 13.755], [-5.323, 2.295, 15.206], [1.576, 3.446, 15.204], [-2.409, 4.896, 15.212], [-1.54, 0.881, 15.249], [-0.006, 5.322, 16.734], [3.831, 3.99, 16.779], [-3.079, 2.665, 16.777], [0.768, 1.318, 16.776], [-4.621, 4.432, 18.297], [-0.764, 3.122, 18.279], [-1.53, 7.077, 18.28], [2.278, 5.764, 18.278], [-2.313, 4.873, 19.846], [1.531, 3.55, 19.845], [-5.398, 2.212, 19.846], [-1.547, 0.881, 19.816], [0.752, 1.329, 21.348], [-3.086, 2.645, 21.348], [3.847, 3.993, 21.348], [-0.008, 5.32, 21.353]]}, "structure_relaxed_in_r2scan": {"lattice_angstrom": [[6.153, 5.329, 0.0], [-7.692, 2.664, 0.0], [3.056, -1.789, 38.382]], "species": ["As", "As", "As", "As", "Sc", "Sc", "Sc", "Sc", "As", "As", "As", "As", "Si", "Si", "Si", "Si", "Si", "Si", "Si", "C", "C", "C", "C", "C", "C", "C", "Si", "Si", "Si", "Si", "Si", "Si", "Si", "C", "C", "C", "C", "C", "C", "C", "Si", "Si", "Si", "Si", "Si", "Si", "Si", "C", "C", "C", "C", "C", "C", "C", "Si", "Si", "Si", "Si", "Si", "Si", "Si", "C", "C", "C", "C", "C", "C", "C", "Si", "Si", "Si", "Si", "Si", "Si", "Si", "C", "C", "C", "C", "C", "C", "C", "Si", "Si", "Si", "Si", "Si", "Si", "Si", "C", "C", "C", "C", "C", "C", "C", "Si", "Si", "Si", "Si", "Si", "Si", "Si", "C", "C", "C", "C", "C", "C", "C", "Si", "Si", "Si", "Si", "Si", "Si", "Si", "C", "C", "C", "C", "C", "C", "C", "Si", "Si", "Si", "Si", "Si", "Si", "Si", "C", "C", "C", "C", "C", "C", "C", "Sc", "Sc", "Sc", "Sc", "As", "As", "As", "As", "Sc", "Sc", "Sc", "Sc", "As", "As", "As", "As", "Sc", "Sc", "Sc", "Sc", "As", "As", "As", "As", "Sc", "Sc", "Sc", "Sc"], "cartesian_positions_angstrom": [[-3.88, 4.874, -15.508], [3.101, 6.263, -15.512], [-0.731, 7.524, -15.51], [0.012, 3.56, -15.487], [-4.603, 2.661, -14.017], [-1.6, 5.302, -14.068], [-0.695, 1.3, -14.059], [2.328, 4.072, -14.072], [4.624, 4.448, -12.704], [0.549, 5.82, -12.424], [-2.232, 2.902, -12.429], [1.694, 1.947, -12.436], [-1.597, 4.36, -10.443], [1.495, 4.534, -10.444], [4.614, 4.443, -10.427], [0.097, 1.768, -10.45], [0.044, 7.012, -10.367], [-4.719, 4.45, -10.37], [-3.021, 1.863, -10.366], [-0.001, 3.553, -9.826], [-1.548, 6.169, -9.817], [-1.493, 0.907, -9.817], [3.038, 3.586, -9.819], [-6.164, 3.465, -9.713], [1.618, 6.254, -9.707], [-3.151, 3.606, -9.709], [-0.0, 3.553, -7.904], [-1.543, 6.199, -7.892], [-1.521, 0.895, -7.893], [3.062, 3.566, -7.893], [-6.158, 3.515, -7.839], [1.572, 6.232, -7.836], [-3.108, 3.576, -7.837], [-1.544, 2.675, -7.272], [1.532, 2.656, -7.273], [0.009, 5.328, -7.271], [-1.548, 7.976, -7.25], [3.096, 5.33, -7.25], [-3.089, 5.346, -7.249], [-4.616, 2.665, -7.206], [-4.616, 2.665, -5.328], [-3.081, 5.336, -5.349], [-1.537, 2.666, -5.359], [0.0, 5.327, -5.359], [-0.005, -0.007, -5.35], [1.536, 2.664, -5.36], [3.084, 5.328, -5.35], [-6.159, 3.554, -4.726], [3.073, 3.553, -4.728], [-3.073, 3.556, -4.726], [-1.537, 6.214, -4.728], [-1.537, 0.891, -4.728], [-0.0, 3.553, -4.734], [1.539, 6.212, -4.726], [-6.153, 3.553, -2.831], [3.077, 3.553, -2.831], [-3.077, 3.553, -2.831], [-1.538, 6.217, -2.831], [-1.538, 0.888, -2.831], [0.0, 3.553, -2.831], [1.538, 6.217, -2.831], [0.0, 1.776, -2.204], [1.538, 4.441, -2.204], [-4.615, 4.441, -2.204], [4.615, 4.441, -2.204], [-3.077, 1.776, -2.204], [-1.538, 4.441, -2.204], [0.0, 7.105, -2.204], [0.0, 1.776, -0.317], [1.538, 4.441, -0.317], [-4.615, 4.441, -0.317], [4.615, 4.441, -0.317], [-3.077, 1.776, -0.317], [-1.538, 4.441, -0.317], [0.0, 7.105, -0.317], [-4.615, 2.664, 0.307], [-3.077, 5.329, 0.307], [-1.538, 2.664, 0.307], [0.0, 5.329, 0.307], [0.0, 0.0, 0.307], [1.538, 2.664, 0.307], [3.077, 5.329, 0.307], [-4.615, 2.664, 2.2], [-3.077, 5.329, 2.2], [-1.538, 2.664, 2.2], [0.0, 5.329, 2.2], [0.0, 0.0, 2.2], [1.538, 2.664, 2.2], [3.077, 5.329, 2.2], [0.0, 1.776, 2.831], [1.538, 4.441, 2.831], [-4.615, 4.441, 2.831], [4.615, 4.441, 2.831], [-3.077, 1.776, 2.831], [-1.538, 4.441, 2.831], [0.0, 7.105, 2.831], [-0.002, 1.774, 4.727], [1.539, 4.439, 4.727], [-4.615, 4.44, 4.734], [4.614, 4.441, 4.727], [-3.076, 1.774, 4.727], [-1.54, 4.439, 4.727], [-0.001, 7.106, 4.727], [-6.159, 3.551, 5.349], [3.079, 3.556, 5.349], [-3.074, 3.546, 5.349], [-1.538, 6.217, 5.341], [-1.539, 0.887, 5.349], [-0.002, 3.551, 5.342], [1.539, 6.214, 5.342], [1.543, 6.223, 7.235], [-1.55, 6.215, 7.235], [0.004, 3.542, 7.235], [-1.54, 0.885, 7.251], [-3.074, 3.539, 7.251], [3.084, 3.558, 7.251], [-6.166, 3.553, 7.252], [-0.001, 5.327, 7.83], [-4.627, 2.66, 7.842], [-3.071, 5.317, 7.842], [1.542, 2.672, 7.843], [3.078, 5.347, 7.878], [6.132, 5.318, 7.878], [-1.522, 2.649, 7.878], [-0.001, 5.326, 9.698], [-4.68, 2.679, 9.746], [-3.062, 5.262, 9.746], [1.583, 2.707, 9.746], [-1.504, 2.685, 9.8], [3.038, 5.343, 9.8], [-1.538, 7.948, 9.8], [3.116, 3.556, 10.336], [-6.182, 3.581, 10.334], [-3.092, 3.511, 10.334], [-1.545, 6.162, 10.44], [1.495, 6.244, 10.441], [0.046, 3.572, 10.44], [-1.54, 0.885, 10.582], [-3.198, 2.174, 12.029], [0.414, 1.663, 12.039], [4.315, 4.12, 12.04], [-0.004, 5.323, 12.246], [-4.607, 4.437, 13.563], [-1.405, 7.208, 13.778], [-0.919, 3.163, 13.782], [2.329, 5.608, 13.787], [-5.298, 2.285, 15.182], [1.551, 3.44, 15.185], [-2.402, 4.921, 15.19], [-1.543, 0.882, 15.241], [-0.004, 5.324, 16.745], [3.829, 3.989, 16.783], [-3.07, 2.674, 16.783], [0.774, 1.315, 16.787], [-4.625, 4.434, 18.277], [-0.762, 3.121, 18.249], [-1.538, 7.077, 18.247], [2.274, 5.769, 18.249], [-2.312, 4.874, 19.831], [1.534, 3.552, 19.828], [-5.397, 2.212, 19.829], [-1.547, 0.882, 19.805], [0.744, 1.326, 21.3], [-3.086, 2.645, 21.3], [3.844, 4.0, 21.298], [-0.01, 5.321, 21.296]]}}, {"contact_face": "(110)", "contact_strains_percent": [6.0, -2.7], "area_angstrom2": 65.6, "formula": "C72As21Sc22Si72", "electron_barrier_eV": 1.22, "hole_barrier_eV": 1.69, "interface_energy_J_per_m2": 2.11, "rough_electron_barrier_at_the_opposite_face_eV": 1.48, "k_mesh": [6, 2, 1], "largest_force_eV_per_angstrom": 0.053, "relaxation_settled": true, "thickest_mixed_layer_angstrom": 0.0, "contact_atoms": 43, "contact_atoms_over_3.6_angstrom_from_the_semiconductors": 30, "structure_from_the_learned_potential": {"lattice_angstrom": [[4.615, 2.664, 0.0], [-6.153, 10.658, 0.0], [-0.121, 1.68, 36.718]], "species": ["As", "As", "Sc", "Sc", "As", "Sc", "Sc", "Sc", "Sc", "As", "As", "As", "Si", "Si", "Si", "Si", "Si", "Si", "Si", "Si", "C", "C", "C", "C", "C", "C", "C", "C", "Si", "Si", "Si", "Si", "Si", "Si", "Si", "Si", "C", "C", "C", "C", "C", "C", "C", "C", "Si", "Si", "Si", "Si", "Si", "Si", "Si", "Si", "C", "C", "C", "C", "C", "C", "C", "C", "Si", "Si", "Si", "Si", "Si", "Si", "Si", "Si", "C", "C", "C", "C", "C", "C", "C", "C", "Si", "Si", "Si", "Si", "Si", "Si", "Si", "Si", "C", "C", "C", "C", "C", "C", "C", "C", "Si", "Si", "Si", "Si", "Si", "Si", "Si", "Si", "C", "C", "C", "C", "C", "C", "C", "C", "Si", "Si", "Si", "Si", "Si", "Si", "Si", "Si", "C", "C", "C", "C", "C", "C", "C", "C", "Si", "Si", "Si", "Si", "Si", "Si", "Si", "Si", "C", "C", "C", "C", "C", "C", "C", "C", "Si", "Si", "Si", "Si", "Si", "Si", "Si", "Si", "C", "C", "C", "C", "C", "C", "C", "C", "Sc", "Sc", "Sc", "As", "As", "As", "Sc", "As", "Sc", "Sc", "As", "As", "Sc", "Sc", "Sc", "Sc", "As", "As", "As", "Sc", "Sc", "Sc", "As", "As", "As", "Sc", "Sc", "Sc", "As", "As", "As"], "cartesian_positions_angstrom": [[-1.291, 9.413, -14.837], [2.887, 2.177, -14.834], [0.564, 0.87, -14.738], [-3.586, 8.057, -14.742], [0.793, 5.794, -14.588], [-1.516, 4.462, -14.459], [-0.349, 7.765, -13.009], [1.923, 3.822, -13.014], [-2.208, 11.163, -12.927], [-4.529, 9.822, -12.804], [-2.68, 6.453, -12.667], [-0.378, 2.458, -12.662], [3.052, 1.819, -10.496], [-1.518, 9.732, -10.495], [-4.618, 9.772, -10.45], [-0.046, 1.844, -10.373], [-3.042, 7.038, -10.375], [0.005, 7.09, -10.386], [1.524, 4.456, -10.388], [-1.526, 4.449, -10.275], [-1.551, 11.543, -9.851], [-3.078, 8.851, -9.836], [1.508, 0.908, -9.837], [0.008, 8.882, -9.755], [3.076, 3.565, -9.752], [1.553, 6.229, -9.726], [-1.52, 6.208, -9.677], [-0.0, 3.577, -9.674], [-1.544, 11.545, -7.931], [-4.623, 11.55, -7.913], [-3.079, 8.876, -7.913], [-0.001, 8.886, -7.872], [3.078, 3.553, -7.87], [1.548, 6.224, -7.836], [-1.533, 6.216, -7.811], [0.001, 3.559, -7.809], [-3.081, 10.658, -7.301], [-0.005, 10.667, -7.276], [-1.535, 13.315, -7.275], [1.545, 2.656, -7.25], [-1.544, 8.004, -7.251], [1.534, 7.998, -7.226], [3.077, 5.326, -7.225], [0.01, 5.336, -7.214], [-4.617, 8.0, -5.367], [-3.075, 10.658, -5.377], [-3.08, 5.332, -5.335], [-1.541, 8.004, -5.35], [-1.537, 2.66, -5.334], [0.005, 5.332, -5.326], [0.006, -0.004, -5.366], [1.545, 2.657, -5.349], [-1.541, 11.545, -4.733], [1.542, 0.882, -4.73], [-0.002, 8.889, -4.722], [-3.081, 8.887, -4.73], [1.542, 6.219, -4.708], [-1.539, 6.224, -4.717], [3.082, 3.546, -4.722], [0.006, 3.55, -4.716], [-1.538, 11.546, -2.831], [1.538, 0.888, -2.831], [0.0, 8.882, -2.831], [-3.077, 8.882, -2.831], [1.538, 6.217, -2.831], [-1.538, 6.217, -2.831], [3.077, 3.553, -2.831], [0.0, 3.553, -2.831], [-3.077, 12.434, -2.204], [0.0, 1.776, -2.204], [-1.538, 9.77, -2.204], [-4.615, 9.77, -2.204], [0.0, 7.105, -2.204], [-3.077, 7.105, -2.204], [1.538, 4.441, -2.204], [-1.538, 4.441, -2.204], [-3.077, 12.434, -0.317], [0.0, 1.776, -0.317], [-1.538, 9.77, -0.317], [-4.615, 9.77, -0.317], [0.0, 7.105, -0.317], [-3.077, 7.105, -0.317], [1.538, 4.441, -0.317], [-1.538, 4.441, -0.317], [-4.615, 7.993, 0.307], [-3.077, 10.658, 0.307], [-3.077, 5.329, 0.307], [-1.538, 7.993, 0.307], [-1.538, 2.664, 0.307], [0.0, 5.329, 0.307], [0.0, 0.0, 0.307], [1.538, 2.664, 0.307], [-4.615, 7.993, 2.2], [-3.077, 10.658, 2.2], [-3.077, 5.329, 2.2], [-1.538, 7.993, 2.2], [-1.538, 2.664, 2.2], [0.0, 5.329, 2.2], [0.0, 0.0, 2.2], [1.538, 2.664, 2.2], [-3.077, 12.434, 2.831], [0.0, 1.776, 2.831], [-1.538, 9.77, 2.831], [-4.615, 9.77, 2.831], [0.0, 7.105, 2.831], [-3.077, 7.105, 2.831], [1.538, 4.441, 2.831], [-1.538, 4.441, 2.831], [-3.084, 12.428, 4.732], [-0.002, 1.764, 4.728], [-1.54, 9.773, 4.718], [-4.624, 9.772, 4.728], [0.005, 7.106, 4.709], [-3.074, 7.11, 4.708], [1.542, 4.434, 4.718], [-1.531, 4.438, 4.708], [-1.547, 11.546, 5.371], [1.534, 0.884, 5.386], [0.006, 8.888, 5.328], [-3.085, 8.891, 5.341], [1.549, 6.215, 5.328], [-1.537, 6.216, 5.322], [3.074, 3.542, 5.372], [0.006, 3.537, 5.342], [0.009, 8.883, 7.203], [1.548, 6.218, 7.204], [-1.542, 6.211, 7.197], [-3.084, 8.897, 7.221], [0.012, 3.533, 7.222], [-1.552, 11.542, 7.267], [3.07, 3.537, 7.268], [1.534, 0.883, 7.293], [0.014, 5.317, 7.77], [-1.538, 8.006, 7.77], [1.532, 7.986, 7.83], [-1.536, 2.655, 7.859], [-4.618, 7.995, 7.857], [4.603, 2.654, 7.928], [1.534, 2.662, 7.935], [-3.078, 10.65, 7.934], [0.008, 5.323, 9.625], [-1.535, 7.996, 9.623], [0.003, 10.647, 9.737], [3.072, 5.328, 9.74], [-3.018, 5.358, 9.746], [-6.155, 10.652, 9.834], [-3.042, 10.645, 9.866], [1.549, 2.694, 9.869], [-1.486, 6.242, 10.201], [-3.048, 8.822, 10.369], [-0.034, 3.6, 10.371], [1.52, 6.22, 10.389], [-0.003, 8.859, 10.388], [-4.598, 11.55, 10.44], [-1.514, 11.523, 10.55], [3.073, 3.578, 10.552], [-0.193, 6.991, 11.723], [-0.7, 10.018, 12.282], [2.176, 5.05, 12.297], [-0.34, 4.144, 12.371], [-2.735, 8.282, 12.372], [1.43, 0.82, 12.47], [3.725, 2.152, 12.465], [0.624, 7.434, 14.231], [0.52, 2.54, 14.401], [-3.688, 9.824, 14.401], [-1.4, 11.18, 14.489], [2.838, 3.843, 14.493], [-1.722, 6.075, 14.426], [-0.348, 9.233, 16.22], [-2.379, 12.822, 16.389], [1.683, 5.711, 16.229], [-0.618, 4.374, 16.204], [-2.655, 7.905, 16.187], [-4.686, 11.491, 16.336], [-3.648, 9.652, 18.194], [0.4, 2.639, 18.202], [-1.636, 6.143, 18.208], [0.671, 7.475, 18.169], [-1.334, 10.974, 18.178], [2.699, 3.986, 18.184], [-2.397, 12.805, 20.009], [1.685, 5.733, 20.079], [-0.329, 9.222, 20.077], [-2.627, 7.873, 20.168], [-4.704, 11.474, 20.052], [-0.632, 4.416, 20.171]]}, "structure_relaxed_in_r2scan": {"lattice_angstrom": [[4.615, 2.664, 0.0], [-6.153, 10.658, 0.0], [-0.11, 1.696, 36.707]], "species": ["As", "As", "Sc", "Sc", "As", "Sc", "Sc", "Sc", "Sc", "As", "As", "As", "Si", "Si", "Si", "Si", "Si", "Si", "Si", "Si", "C", "C", "C", "C", "C", "C", "C", "C", "Si", "Si", "Si", "Si", "Si", "Si", "Si", "Si", "C", "C", "C", "C", "C", "C", "C", "C", "Si", "Si", "Si", "Si", "Si", "Si", "Si", "Si", "C", "C", "C", "C", "C", "C", "C", "C", "Si", "Si", "Si", "Si", "Si", "Si", "Si", "Si", "C", "C", "C", "C", "C", "C", "C", "C", "Si", "Si", "Si", "Si", "Si", "Si", "Si", "Si", "C", "C", "C", "C", "C", "C", "C", "C", "Si", "Si", "Si", "Si", "Si", "Si", "Si", "Si", "C", "C", "C", "C", "C", "C", "C", "C", "Si", "Si", "Si", "Si", "Si", "Si", "Si", "Si", "C", "C", "C", "C", "C", "C", "C", "C", "Si", "Si", "Si", "Si", "Si", "Si", "Si", "Si", "C", "C", "C", "C", "C", "C", "C", "C", "Si", "Si", "Si", "Si", "Si", "Si", "Si", "Si", "C", "C", "C", "C", "C", "C", "C", "C", "Sc", "Sc", "Sc", "As", "As", "As", "Sc", "As", "Sc", "Sc", "As", "As", "Sc", "Sc", "Sc", "Sc", "As", "As", "As", "Sc", "Sc", "Sc", "As", "As", "As", "Sc", "Sc", "Sc", "As", "As", "As"], "cartesian_positions_angstrom": [[-1.278, 9.425, -14.836], [2.902, 2.184, -14.834], [0.59, 0.872, -14.717], [-3.569, 8.078, -14.719], [0.813, 5.806, -14.603], [-1.494, 4.475, -14.532], [-0.32, 7.762, -13.023], [1.937, 3.846, -13.026], [-2.156, 11.194, -12.888], [-4.48, 9.853, -12.815], [-2.649, 6.446, -12.689], [-0.365, 2.485, -12.685], [3.053, 1.828, -10.519], [-1.507, 9.722, -10.52], [-4.618, 9.77, -10.431], [-0.048, 1.826, -10.37], [-3.058, 7.039, -10.371], [-0.002, 7.113, -10.436], [1.543, 4.435, -10.436], [-1.541, 4.439, -10.11], [-1.546, 11.541, -9.842], [-3.076, 8.85, -9.836], [1.513, 0.908, -9.835], [0.014, 8.881, -9.735], [3.082, 3.566, -9.734], [1.536, 6.216, -9.749], [-1.518, 6.21, -9.691], [0.004, 3.573, -9.689], [-1.544, 11.543, -7.933], [-4.626, 11.549, -7.918], [-3.08, 8.871, -7.919], [0.003, 8.891, -7.872], [3.086, 3.551, -7.871], [1.54, 6.218, -7.839], [-1.533, 6.221, -7.813], [0.006, 3.555, -7.812], [-3.083, 10.655, -7.298], [-0.005, 10.668, -7.262], [-1.533, 13.313, -7.26], [1.547, 2.657, -7.244], [-1.541, 8.004, -7.246], [1.537, 7.994, -7.218], [3.076, 5.327, -7.218], [0.006, 5.333, -7.21], [-4.618, 8.001, -5.367], [-3.076, 10.658, -5.379], [-3.083, 5.331, -5.338], [-1.542, 8.001, -5.35], [-1.539, 2.659, -5.337], [0.005, 5.333, -5.327], [0.005, -0.006, -5.366], [1.542, 2.657, -5.35], [-1.541, 11.544, -4.726], [1.541, 0.883, -4.725], [-0.004, 8.889, -4.717], [-3.08, 8.886, -4.725], [1.542, 6.219, -4.704], [-1.54, 6.22, -4.713], [3.08, 3.546, -4.717], [0.002, 3.551, -4.713], [-1.538, 11.546, -2.831], [1.538, 0.888, -2.831], [0.0, 8.882, -2.831], [-3.077, 8.882, -2.831], [1.538, 6.217, -2.831], [-1.538, 6.217, -2.831], [3.077, 3.553, -2.831], [0.0, 3.553, -2.831], [-3.077, 12.434, -2.204], [0.0, 1.776, -2.204], [-1.538, 9.77, -2.204], [-4.615, 9.77, -2.204], [0.0, 7.105, -2.204], [-3.077, 7.105, -2.204], [1.538, 4.441, -2.204], [-1.538, 4.441, -2.204], [-3.077, 12.434, -0.317], [0.0, 1.776, -0.317], [-1.538, 9.77, -0.317], [-4.615, 9.77, -0.317], [0.0, 7.105, -0.317], [-3.077, 7.105, -0.317], [1.538, 4.441, -0.317], [-1.538, 4.441, -0.317], [-4.615, 7.993, 0.307], [-3.077, 10.658, 0.307], [-3.077, 5.329, 0.307], [-1.538, 7.993, 0.307], [-1.538, 2.664, 0.307], [0.0, 5.329, 0.307], [0.0, 0.0, 0.307], [1.538, 2.664, 0.307], [-4.615, 7.993, 2.2], [-3.077, 10.658, 2.2], [-3.077, 5.329, 2.2], [-1.538, 7.993, 2.2], [-1.538, 2.664, 2.2], [0.0, 5.329, 2.2], [0.0, 0.0, 2.2], [1.538, 2.664, 2.2], [-3.077, 12.434, 2.831], [0.0, 1.776, 2.831], [-1.538, 9.77, 2.831], [-4.615, 9.77, 2.831], [0.0, 7.105, 2.831], [-3.077, 7.105, 2.831], [1.538, 4.441, 2.831], [-1.538, 4.441, 2.831], [-3.083, 12.43, 4.73], [-0.001, 1.767, 4.726], [-1.54, 9.775, 4.718], [-4.623, 9.774, 4.726], [0.004, 7.107, 4.71], [-3.074, 7.11, 4.708], [1.542, 4.436, 4.718], [-1.533, 4.439, 4.708], [-1.546, 11.548, 5.366], [1.534, 0.886, 5.382], [0.005, 8.889, 5.327], [-3.084, 8.891, 5.34], [1.548, 6.218, 5.328], [-1.538, 6.217, 5.323], [3.074, 3.544, 5.367], [0.004, 3.541, 5.34], [0.009, 8.886, 7.204], [1.547, 6.222, 7.205], [-1.542, 6.214, 7.201], [-3.082, 8.899, 7.222], [0.012, 3.538, 7.223], [-1.552, 11.547, 7.264], [3.072, 3.54, 7.265], [1.536, 0.887, 7.293], [0.014, 5.321, 7.774], [-1.538, 8.008, 7.773], [1.534, 7.991, 7.835], [-1.536, 2.661, 7.854], [-4.616, 7.998, 7.852], [4.607, 2.659, 7.922], [1.533, 2.668, 7.927], [-3.077, 10.651, 7.927], [0.003, 5.325, 9.629], [-1.54, 7.997, 9.628], [0.004, 10.655, 9.733], [3.076, 5.332, 9.736], [-3.025, 5.358, 9.748], [-6.157, 10.656, 9.836], [-3.041, 10.649, 9.867], [1.549, 2.699, 9.868], [-1.49, 6.244, 10.207], [-3.049, 8.823, 10.369], [-0.037, 3.605, 10.37], [1.518, 6.219, 10.38], [-0.008, 8.863, 10.379], [-4.602, 11.553, 10.433], [-1.511, 11.528, 10.537], [3.075, 3.585, 10.539], [-0.186, 6.999, 11.732], [-0.624, 10.049, 12.297], [2.237, 5.105, 12.308], [-0.284, 4.166, 12.369], [-2.688, 8.322, 12.368], [1.464, 0.842, 12.461], [3.764, 2.175, 12.513], [0.638, 7.456, 14.228], [0.541, 2.549, 14.42], [-3.671, 9.843, 14.419], [-1.381, 11.193, 14.494], [2.855, 3.858, 14.495], [-1.699, 6.109, 14.476], [-0.332, 9.264, 16.253], [-2.36, 12.84, 16.397], [1.711, 5.723, 16.258], [-0.596, 4.394, 16.214], [-2.637, 7.93, 16.208], [-4.666, 11.51, 16.343], [-3.638, 9.69, 18.211], [0.428, 2.648, 18.214], [-1.612, 6.166, 18.224], [0.696, 7.498, 18.165], [-1.316, 10.995, 18.17], [2.719, 4.006, 18.174], [-2.376, 12.828, 20.024], [1.718, 5.739, 20.074], [-0.316, 9.263, 20.072], [-2.609, 7.906, 20.148], [-4.687, 11.494, 20.039], [-0.603, 4.431, 20.15]]}}, {"contact_face": "(100)", "contact_strains_percent": [-2.7, -6.3], "area_angstrom2": 41.0, "formula": "C45As11Sc14Si46", "electron_barrier_eV": 2.12, "hole_barrier_eV": 0.78, "interface_energy_J_per_m2": 2.0, "rough_electron_barrier_at_the_opposite_face_eV": 0.88, "k_mesh": [6, 4, 1], "largest_force_eV_per_angstrom": 0.104, "relaxation_settled": true, "thickest_mixed_layer_angstrom": 0.0, "contact_atoms": 25, "contact_atoms_over_3.6_angstrom_from_the_semiconductors": 17, "structure_from_the_learned_potential": {"lattice_angstrom": [[4.615, 2.664, 0.0], [-6.153, 5.329, 0.0], [2.254, -0.497, 35.803]], "species": ["As", "As", "As", "Sc", "Sc", "Sc", "Sc", "Sc", "Sc", "As", "As", "Si", "Si", "Si", "Si", "Si", "Si", "C", "C", "C", "C", "C", "Si", "Si", "Si", "Si", "Si", "C", "C", "C", "C", "C", "Si", "Si", "Si", "Si", "Si", "C", "C", "C", "C", "C", "Si", "Si", "Si", "Si", "Si", "C", "C", "C", "C", "C", "Si", "Si", "Si", "Si", "Si", "C", "C", "C", "C", "C", "Si", "Si", "Si", "Si", "Si", "C", "C", "C", "C", "C", "Si", "Si", "Si", "Si", "Si", "C", "C", "C", "C", "C", "Si", "Si", "Si", "Si", "Si", "C", "C", "C", "C", "C", "Si", "Si", "Si", "Si", "Si", "C", "C", "C", "C", "C", "Sc", "Sc", "As", "As", "As", "Sc", "Sc", "Sc", "Sc", "As", "Sc", "As", "Sc", "As"], "cartesian_positions_angstrom": [[-4.616, 4.446, -15.824], [2.593, 2.68, -15.792], [-1.002, 3.578, -15.793], [1.314, 4.899, -15.771], [0.28, 1.361, -15.769], [-2.311, 5.777, -15.646], [-4.635, 4.43, -13.189], [2.648, 2.668, -13.144], [-0.984, 3.629, -13.147], [1.366, 4.898, -12.782], [0.307, 1.404, -12.78], [-2.343, 5.754, -12.486], [1.529, 4.495, -10.421], [0.041, 1.746, -10.42], [-4.621, 4.44, -10.41], [-3.04, 7.015, -10.383], [-1.601, 4.52, -10.383], [3.073, 3.542, -9.887], [-0.014, 3.559, -9.884], [-3.077, 3.56, -9.735], [-4.609, 6.218, -9.735], [-1.519, 6.23, -9.655], [3.079, 3.55, -7.907], [-0.003, 3.559, -7.906], [-3.078, 3.555, -7.856], [1.539, 0.889, -7.856], [-1.537, 6.219, -7.811], [-1.528, 2.659, -7.281], [1.538, 2.678, -7.281], [0.007, 5.317, -7.245], [-0.008, 0.014, -7.246], [-3.084, 5.326, -7.228], [-3.079, 5.328, -5.338], [-1.532, 2.662, -5.361], [0.005, 5.323, -5.345], [-0.003, 0.008, -5.346], [1.539, 2.672, -5.361], [1.537, 0.895, -4.725], [-3.071, 3.548, -4.725], [-1.536, 6.219, -4.724], [3.074, 3.555, -4.726], [0.001, 3.549, -4.725], [1.538, 0.888, -2.831], [-3.077, 3.553, -2.831], [-1.538, 6.217, -2.831], [3.077, 3.553, -2.831], [0.0, 3.553, -2.831], [0.0, 1.776, -2.204], [-4.615, 4.441, -2.204], [-3.077, 7.105, -2.204], [1.538, 4.441, -2.204], [-1.538, 4.441, -2.204], [0.0, 1.776, -0.317], [-4.615, 4.441, -0.317], [-3.077, 7.105, -0.317], [1.538, 4.441, -0.317], [-1.538, 4.441, -0.317], [-3.077, 5.329, 0.307], [-1.538, 2.664, 0.307], [0.0, 5.329, 0.307], [0.0, 0.0, 0.307], [1.538, 2.664, 0.307], [-3.077, 5.329, 2.2], [-1.538, 2.664, 2.2], [0.0, 5.329, 2.2], [0.0, 0.0, 2.2], [1.538, 2.664, 2.2], [0.0, 1.776, 2.831], [-4.615, 4.441, 2.831], [-3.077, 7.105, 2.831], [1.538, 4.441, 2.831], [-1.538, 4.441, 2.831], [0.001, 1.772, 4.724], [-4.614, 4.437, 4.723], [-3.078, 7.104, 4.724], [1.537, 4.44, 4.723], [-1.538, 4.438, 4.722], [1.541, 0.881, 5.349], [-3.074, 3.552, 5.348], [-1.541, 6.215, 5.346], [3.074, 3.554, 5.349], [-0.001, 3.547, 5.346], [-1.545, 6.217, 7.237], [0.0, 3.542, 7.238], [-3.069, 3.553, 7.244], [-4.612, 6.202, 7.244], [3.068, 3.558, 7.244], [0.003, 5.327, 7.821], [4.603, 2.667, 7.844], [1.538, 2.647, 7.846], [-3.069, 5.318, 7.877], [-1.541, 2.67, 7.878], [-0.024, 5.312, 9.704], [4.547, 2.696, 9.747], [1.536, 2.584, 9.751], [-3.019, 5.342, 9.808], [-1.494, 2.703, 9.809], [-1.504, 6.253, 10.381], [0.052, 3.56, 10.382], [3.027, 3.572, 10.384], [-4.62, 6.158, 10.384], [-3.11, 3.531, 10.454], [-4.727, 4.519, 11.8], [1.556, 4.302, 11.801], [-2.446, 3.906, 14.055], [1.271, 3.089, 14.335], [-1.293, 7.533, 14.338], [-1.034, 1.782, 14.653], [-3.578, 6.192, 14.654], [-0.119, 5.249, 14.753], [1.261, 3.087, 17.247], [-3.61, 6.186, 17.287], [-1.297, 7.518, 17.247], [-0.068, 5.274, 17.366], [-2.38, 3.938, 17.25], [-1.049, 1.75, 17.286]]}, "structure_relaxed_in_r2scan": {"lattice_angstrom": [[4.615, 2.664, 0.0], [-6.153, 5.329, 0.0], [2.264, -0.486, 35.805]], "species": ["As", "As", "As", "Sc", "Sc", "Sc", "Sc", "Sc", "Sc", "As", "As", "Si", "Si", "Si", "Si", "Si", "Si", "C", "C", "C", "C", "C", "Si", "Si", "Si", "Si", "Si", "C", "C", "C", "C", "C", "Si", "Si", "Si", "Si", "Si", "C", "C", "C", "C", "C", "Si", "Si", "Si", "Si", "Si", "C", "C", "C", "C", "C", "Si", "Si", "Si", "Si", "Si", "C", "C", "C", "C", "C", "Si", "Si", "Si", "Si", "Si", "C", "C", "C", "C", "C", "Si", "Si", "Si", "Si", "Si", "C", "C", "C", "C", "C", "Si", "Si", "Si", "Si", "Si", "C", "C", "C", "C", "C", "Si", "Si", "Si", "Si", "Si", "C", "C", "C", "C", "C", "Sc", "Sc", "As", "As", "As", "Sc", "Sc", "Sc", "Sc", "As", "Sc", "As", "Sc", "As"], "cartesian_positions_angstrom": [[-4.624, 4.439, -15.818], [2.575, 2.675, -15.778], [-1.018, 3.559, -15.779], [1.288, 4.888, -15.808], [0.267, 1.345, -15.805], [-2.32, 5.769, -15.637], [-4.672, 4.41, -13.201], [2.621, 2.673, -13.152], [-1.0, 3.596, -13.151], [1.334, 4.893, -12.772], [0.294, 1.381, -12.777], [-2.394, 5.725, -12.563], [1.541, 4.499, -10.39], [0.051, 1.753, -10.389], [-4.607, 4.447, -10.453], [-3.038, 7.029, -10.397], [-1.586, 4.514, -10.398], [3.086, 3.549, -9.856], [0.001, 3.566, -9.853], [-3.065, 3.57, -9.733], [-4.596, 6.221, -9.734], [-1.513, 6.233, -9.681], [3.082, 3.55, -7.895], [0.0, 3.56, -7.894], [-3.071, 3.562, -7.864], [1.549, 0.89, -7.864], [-1.529, 6.224, -7.837], [-1.527, 2.663, -7.268], [1.542, 2.677, -7.268], [0.01, 5.325, -7.245], [0.001, 0.013, -7.245], [-3.073, 5.332, -7.229], [-3.077, 5.329, -5.344], [-1.532, 2.663, -5.358], [0.006, 5.324, -5.349], [-0.002, 0.008, -5.349], [1.54, 2.672, -5.358], [1.539, 0.894, -4.725], [-3.072, 3.551, -4.725], [-1.534, 6.22, -4.726], [3.076, 3.555, -4.725], [0.002, 3.551, -4.726], [1.538, 0.888, -2.831], [-3.077, 3.553, -2.831], [-1.538, 6.217, -2.831], [3.077, 3.553, -2.831], [0.0, 3.553, -2.831], [0.0, 1.776, -2.204], [-4.615, 4.441, -2.204], [-3.077, 7.105, -2.204], [1.538, 4.441, -2.204], [-1.538, 4.441, -2.204], [0.0, 1.776, -0.317], [-4.615, 4.441, -0.317], [-3.077, 7.105, -0.317], [1.538, 4.441, -0.317], [-1.538, 4.441, -0.317], [-3.077, 5.329, 0.307], [-1.538, 2.664, 0.307], [0.0, 5.329, 0.307], [0.0, 0.0, 0.307], [1.538, 2.664, 0.307], [-3.077, 5.329, 2.2], [-1.538, 2.664, 2.2], [0.0, 5.329, 2.2], [0.0, 0.0, 2.2], [1.538, 2.664, 2.2], [0.0, 1.776, 2.831], [-4.615, 4.441, 2.831], [-3.077, 7.105, 2.831], [1.538, 4.441, 2.831], [-1.538, 4.441, 2.831], [0.001, 1.773, 4.726], [-4.614, 4.439, 4.725], [-3.078, 7.106, 4.726], [1.538, 4.441, 4.725], [-1.538, 4.44, 4.724], [1.541, 0.883, 5.347], [-3.073, 3.554, 5.345], [-1.541, 6.217, 5.343], [3.075, 3.556, 5.347], [-0.0, 3.549, 5.343], [-1.544, 6.219, 7.237], [0.0, 3.544, 7.237], [-3.068, 3.556, 7.242], [-4.612, 6.206, 7.244], [3.07, 3.558, 7.244], [0.006, 5.33, 7.821], [4.606, 2.669, 7.847], [1.539, 2.651, 7.847], [-3.07, 5.32, 7.88], [-1.541, 2.672, 7.88], [-0.028, 5.311, 9.698], [4.548, 2.692, 9.744], [1.53, 2.589, 9.744], [-3.024, 5.346, 9.8], [-1.495, 2.698, 9.8], [-1.507, 6.244, 10.383], [0.041, 3.564, 10.383], [3.032, 3.566, 10.396], [-4.625, 6.168, 10.396], [-3.113, 3.529, 10.461], [-4.716, 4.524, 11.773], [1.563, 4.309, 11.773], [-2.438, 3.911, 14.057], [1.258, 3.09, 14.329], [-1.3, 7.522, 14.332], [-1.04, 1.764, 14.654], [-3.598, 6.195, 14.656], [-0.118, 5.248, 14.762], [1.249, 3.085, 17.285], [-3.618, 6.186, 17.274], [-1.307, 7.513, 17.284], [-0.062, 5.28, 17.365], [-2.376, 3.944, 17.281], [-1.057, 1.747, 17.274]]}}], "notes_on_the_results": {"notes": ["the search could add or remove atoms at the chemical potentials given, as if from a reservoir, and the interface energy includes what that gained; had the two crystals been their only source, with pure elements left over, the same cells would give 2.44 J/m², or less if those elements reacted in turn"]}, "run_times": ["structure search with the learned potential PET-MAD, 4 runs (116 to 212 atoms): 479 to 948 s each on 16 vCPUs (AMD EPYC, Intel Xeon).", "r²SCAN relaxation in our DFT code, 4 runs (116 to 212 atoms): 96 to 1,219 s each on 16 vCPUs (Intel Xeon).", "r²SCAN single point in our DFT code (212 atoms): 1,345 s on 16 vCPUs (Intel Xeon).", "r²SCAN single point in our DFT code, 3 runs (116 to 187 atoms): 115 to 191 s each on 16 vCPUs (AMD EPYC)."]}